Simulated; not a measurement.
{"formula": "BaPd(NO2)4·H2O", "space_group": "P2_1/c", "property": "Bader charges", "method": {"name": "r²SCAN, with Bader's analysis of the density", "program": "our DFT code", "known_error": "In our tests on over 100 crystals, our DFT code's and VASP's mean charges of an element differed by 0.01 e in the median, and by about 0.3 e at most, in perchlorates, where our DFT code's match a calculation with all the electrons."}, "notes": ["Sites are numbered by element in the order of the structure's list, and are given only where an element's atoms differ by 0.05 e or more.", "A Bader charge is not an oxidation state: in a salt it's usually smaller, and in an alloy it also counts how the atoms share the space.", "Our own script averages the atoms' charges, and gives any maximum of the density on a bond between two like atoms of a non-metal or metalloid to those atoms.", "The remaining notes are on the crystal's structure and ground state.", "In our tests on compounds of Rh, Ir, Pd, Pt or Au with oxygen or a halogen, the gap in r²SCAN was typically 30 to 50% narrower than HSE06's, which may itself be too wide."], "caution": "The crystal's structure or ground state is in some doubt; see the notes after the results.", "structure": {"cell": {"a": 10.621, "b": 7.545, "c": 14.119, "beta": 128.98}, "sites": [["Ba", "4e", 0.1953, 0.0861, 0.3162], ["Pd", "4e", 0.3685, 0.6036, 0.2465], ["N", "4e", 0.1694, 0.588, 0.2371], ["N", "4e", 0.2429, 0.5246, 0.0693], ["N", "4e", 0.4352, 0.1196, 0.2468], ["N", "4e", 0.4919, 0.1972, 0.0799], ["H", "4e", 0.0882, 0.0491, 0.9794], ["H", "4e", 0.1472, 0.6311, 0.4713], ["O", "4e", 0.055, 0.5515, 0.4264], ["O", "4e", 0.1102, 0.7246, 0.2441], ["O", "4e", 0.1015, 0.0548, 0.7206], ["O", "4e", 0.1933, 0.1282, 0.5354], ["O", "4e", 0.2317, 0.6315, -0.0025], ["O", "4e", 0.3219, 0.0135, 0.1854], ["O", "4e", 0.3737, 0.1156, -0.0052], ["O", "4e", 0.4338, 0.2326, 0.3095], ["O", "4e", 0.4811, 0.6501, 0.9374]], "relaxed_in": "r²SCAN", "starting_structure": "a calculated one from the Materials Project"}, "values": {"mean_charges_e": {"Ba": 1.72, "Pd": 0.85, "N": 0.49, "H": 0.62, "O": -0.64}, "charges_of_unlike_sites_e": {"O1": -1.22, "O2": -0.6, "O3": -0.58, "O4": -0.55, "O5": -0.58, "O6": -0.56, "O7": -0.53, "O8": -0.55, "O9": -0.6}, "mean_basin_volumes_Å3": {"Ba": 24.0, "Pd": 17.6, "N": 7.9, "H": 2.4, "O": 15.6}}, "ground_state": {"method": "r²SCAN", "program": "our DFT code", "energy_above_hull_meV_per_atom": 90, "magnetic_order": "none"}, "notes_on_the_results": {"notes": ["The remaining notes are on the crystal's structure and ground state.", "The crystal's relaxation moved far from the starting structure."]}, "run_times": {"this_property": ["Our DFT code, r²SCAN single point with Bader charges (68 atoms, 48 k-points): 50 s on 16 vCPUs (AMD EPYC)."]}}